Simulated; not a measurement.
{"formula": "Eu2TmTaO6", "space_group": "C2/m", "property": "magnetic ground state among collinear orders", "method": {"name": "r²SCAN", "program": "our DFT code", "known_error": "On compounds whose moments are Eu's in our tests, it told rightly whether a magnet has a net moment or is an antiferromagnet in 40 of 65, gave a net moment to 25 of the 51 antiferromagnets, and gave moments to all 6 that have no magnetic order. Its competing phases and elements may have used any of our builds. Put on one zero, their energies agreed within 0.13 meV per atom in nine of ten, but about one magnetic run in fifty ended in another state."}, "notes": ["The moments are spins alone, and a site's is that within a sphere whose radius is about 0.4 of its atom's shortest bond.", "The values with spin–orbit coupling rest on a further run, with no atom moved and the spins started along c. All the others leave it out. That run, and the one without it on the same k-points, are VASP's in r²SCAN, since our DFT code can't add it with our PAW files that hold 4f electrons in the core. VASP's hold them there too.", "Tm is calculated as trivalent, with its 4f electrons held in the core, so their moment and levels are left out. Its PAW file is pslibrary's, regenerated with an added f projector that was set by agreement with VASP.", "r²SCAN can make the volume of a compound of divalent Eu 5% too small. Tm's empty 4f level may really lie below the conduction band, and narrow the gap.", "r²SCAN puts europium's filled 4f states too high, so the real gap may be much wider than r²SCAN's."], "caution": "Some of these results are doubtful; see the notes after them.", "values": {"magnetic_order_without_the_4f_moments_of_Tm": "ferromagnetic", "kind_of_order_is_decided_in_this_method": false, "net_moment_without_the_4f_moments_of_Tm_μB_per_formula_unit": 14.0, "magnetisation_without_the_4f_moments_of_Tm_T": 1.19, "site_moments_without_the_4f_moments_of_Tm_μB": {"Eu": 6.7, "Ta": 0.04}, "with_spin_orbit": {"sizes_of_spin_moments_without_the_4f_moments_of_Tm_μB": {"Eu": 6.66}, "net_spin_moment_without_the_4f_moments_of_Tm_μB_per_formula_unit": 13.96}, "without_it_on_the_same_k_points": {"sizes_of_spin_moments_without_the_4f_moments_of_Tm_μB": {"Eu": 6.68}, "net_spin_moment_without_the_4f_moments_of_Tm_μB_per_formula_unit": 14.0}, "list_of_orders": [{"order": "parallel spins", "energy_meV_per_magnetic_atom": 0}, {"order": "spins opposed in all of the Eu–Eu pairs at 3.98 Å, all at 4.10 Å, none at 5.75 Å and none at 5.78 Å", "energy_meV_per_magnetic_atom": 0.5}, {"order": "spins opposed in half of the Eu–Eu pairs at 3.98 Å, none at 4.10 Å, half at 5.75 Å and all at 5.78 Å", "energy_meV_per_magnetic_atom": 1.9}, {"order": "spins opposed in all of the Eu–Eu pairs at 3.98 Å, none at 4.10 Å, all at 5.75 Å and none at 5.78 Å", "energy_meV_per_magnetic_atom": 1.9}]}, "structure": {"cell": {"a": 9.942, "b": 5.784, "c": 5.821, "beta": 125.06}, "sites": [["Eu", "4i", 0.2482, 0, 0.7328], ["Tm", "2a", 0, 0, 0], ["Ta", "2d", 0, 0.5, 0.5], ["O", "4i", 0.2642, 0, 0.1721], ["O", "8j", 0.0518, 0.2592, 0.3159]], "relaxed_in": "r²SCAN", "starting_structure": "a calculated one from the Alexandria database"}, "ground_state": {"method": "r²SCAN", "program": "our DFT code", "energy_above_hull_meV_per_atom": 10}, "notes_on_the_results": {"notes": ["By their coarse meshes of k-points, the list's energies can be several meV off.", "The crystal lies 10 meV per atom above another structure of this formula, one built by analogy with a form of Sr₂TmTaO₆, in space group P2_1/c.", "Going by its formulas, the lowest mixture of competing phases holds more trivalent Eu than the crystal does. r²SCAN binds that ion too weakly, and so puts the crystal too low against that mixture.", "The magnetic order is undecided, since the lowest states are too close to rank with confidence. One of them has opposed spins and no net moment, and the values are for another. The pairs that O bridges at over 140° are Eu–O–Eu at 5.75 Å (169°) and 5.78 Å (155°).", "This is the lowest state found from 13 collinear starts. The list's distances and energies, per Eu, are from rougher runs with fewer k-points, on the structure relaxed from parallel spins. With the full k-points, and relaxed only where that promised a gain, the best other state lies 0.5 meV per Eu higher. The gap depends on the order: in r²SCAN and on the same k-points, another state, with opposed spins and no net moment, has a gap that is 0.12 eV wider. The list leaves out further states, from +2.0 up.", "A further run in VASP shows that spin–orbit coupling may open, close or invert a gap in the ground state."]}}